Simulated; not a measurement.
{"formula": "Ba2YAlSe5", "space_group": "P-1", "property": "point defect", "of": {"defect": "Mg on Y's site"}, "method": {"name": "HSE06 supercell at one k-point, with the atoms held where r²SCAN+rVV10 left them after a search in PBEsol, and corrected for its size", "program": "VASP 6.6.1, with our DFT code for the band gap and the permittivities, and pydefect 0.10.1 for the correction", "known_error": "Only two deep acceptors' levels were checked, which were 0.06 and 0.13 eV deeper than measured; it binds localised holes less deeply than our study in r²SCAN, by up to 2 eV in the widest gaps."}, "notes": ["Charges from +3 to −1 were calculated, in a supercell of 54 atoms whose images lie 10.6 Å apart. There, at one mean-value k-point, away from Γ, VASP relaxed 15 defect structures with PBEsol, and then, with r²SCAN+rVV10, the best at each charge that the defect held. A relaxation stops, often at its first step in the second functional, once it is predicted to gain under 4 meV more in the first or 8 meV in the second, and that gain is counted. One that runs out of steps may have up to 50 meV left. The size correction (after Kumagai and Oba) uses a static permittivity of 11.5 to 12.5 by axis.", "This Mg has no valence electron left to give once the defect's charge is −1, so at +1 the further holes are on the host's atoms. Only the nearest neighbours are listed, so longer bonds may be left out.", "The remaining notes are on the crystal's structure and ground state.", "The gap in r²SCAN+rVV10 is typically 20 to 30% too narrow, by our tests."], "caution": "Some of these results are doubtful; see the notes after them.", "structure": {"cell": {"a": 7.293, "b": 8.683, "c": 9.424, "alpha": 103.57, "beta": 102.9, "gamma": 107.46}, "sites": [["Ba", "2i", 0.1308, 0.4759, 0.2893], ["Ba", "2i", 0.1627, 0.991, 0.2951], ["Y", "2i", 0.4977, 0.2295, 0.998], ["Al", "2i", 0.3044, 0.3717, 0.6899], ["Se", "2i", 0.008, 0.7582, 0.5057], ["Se", "2i", 0.2037, 0.9108, 0.9453], ["Se", "2i", 0.2117, 0.4076, 0.9252], ["Se", "2i", 0.4815, 0.6499, 0.6876], ["Se", "2i", 0.488, 0.1866, 0.6852]], "relaxed_in": "r²SCAN+rVV10", "starting_structure": "a guess, made by putting other elements into another crystal's structure, and relaxing or resizing it with learned potentials"}, "values": {"host_band_gap_eV": 2.53, "stable_charges": [1, -1], "transition_levels": [{"charges": "+1/-1", "above_valence_band_eV": 0.61, "below_conduction_band_eV": 1.92}]}, "ground_state": {"method": "r²SCAN+rVV10", "program": "our DFT code", "energy_above_hull_meV_per_atom": 0, "magnetic_order": "none"}, "notes_on_the_results": {"notes": ["VASP then ran HSE06 on four of the defect's structures and on the perfect cell, with the atoms held. Those are the states that were stable in r²SCAN or might become so, and the hybrid hasn't tested any other charge. The valence-band top is the perfect cell's highest level, moved by r²SCAN's step from its k-point to the true top, and the gap of 2.5 eV is HSE06's by our DFT code.", "As the Fermi level rises through the gap, the defect's charge goes from +1 to −1. (+1/−1) lies 0.61 eV above the valence-band top and 1.92 eV below the conduction-band bottom. It takes more than one electron at once (negative U), and there the charge 0 lies 0.34 eV higher.", "Counting from the valence-band top, the study from r²SCAN+rVV10's energies, in the same gap, has (+1/0) at 0.43 eV; (0/−1) at 0.52 eV. That study's energy at a charge of 0 isn't plain r²SCAN's, whose self-interaction tends to spread a carrier. The trapped hole's energy is taken from its orbital, as calculated in the same structure without that carrier.", "At a charge of −1, it has 4 Se at 2.65 to 2.69 Å, where Y had 6 Se at 2.80 to 3.03 Å (of which 2 Se are now 3.34 to 3.41 Å away), and lies 0.3 Å off the site. At a charge of +1, it has 6 Se at 2.68 to 2.82 Å, where Y had 6 Se at 2.80 to 3.03 Å, and lies 0.6 Å off the site, and 2 Se atoms have moved 0.7 Å towards the defect's site, and two Se have formed a bond of 2.44 Å.", "With self-interaction taken out, the study in r²SCAN traps a hole 0.52 eV from the valence-band top, at a charge of 0. Methods can differ by half an eV or more on such a carrier, even on one structure.", "HSE06 often makes so wide a gap too narrow, by a few tenths of an eV or, in the widest, by over 2 eV, so levels may lie further from one edge or both than is given, and one just inside the true gap may be missed."]}, "run_times": {"this_property": ["Our DFT code, r²SCAN single point (18 atoms, 24 k-points): 19 s on 4 vCPUs (AMD EPYC).", "Our DFT code, r²SCAN single point (18 atoms, 80 k-points): 17 s on 16 vCPUs (AMD EPYC).", "Our DFT code, r²SCAN single point with band energies, 3 runs (18 atoms, 24 k-points): from 10 s (bands at 14 k-points) to 22 s (bands at 93 k-points) on 16 vCPUs (AMD EPYC), summing to 44 s.", "Our DFT code, HSE06 single point with band energies (18 atoms, 24 k-points, bands at 1 k-point): 3.9 min on 32 vCPUs (Intel Xeon).", "Our DFT code, r²SCAN single point with band energies (18 atoms, 36 k-points, bands at 4 k-points): 8 s on 16 vCPUs (AMD EPYC).", "Our DFT code, r²SCAN DFPT Γ-point phonons, permittivity and Born charges with their ground state (18 atoms, 36 k-points, further k-points of its own for the field's response): 94 s on 16 vCPUs (AMD EPYC).", "pydefect, finite-size charge corrections, 26 runs: 1 to 3 s each on 4 vCPUs (AMD EPYC), summing to 57 s.", "Its runs, timed or not, include those on the perfect crystal, and the semilocal search for the defect's structures."]}}